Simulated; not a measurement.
{"formula": "ScPdIn5", "space_group": "P4/mmm", "property": "relaxed structure and formation energy", "method": {"name": "r²SCAN", "program": "dft", "known_error": "On alloys and other crystals with few anions or none in our tests, it missed measured formation enthalpies by 0.05 eV per atom and volumes by 1.5% on average. Its competing phases and elements may have used one too. Put on one zero, their energies agreed within 0.13 meV per atom in nine of ten, but about one magnetic run in fifty ended in another state."}, "notes": ["A learned potential took the relaxation's first steps, and DFT finished it. No distortion of lower symmetry was looked for, except any that an order of spins or orbitals brings, so the crystal may be unstable against one.", "The hull is built from a list of measured and predicted phases of these elements, in the same method. Most of those were relaxed by a learned potential and then loosely by DFT, which in a few left the potential's cell as it was.", "In our tests the cohesive energies of 22 transition metals missed by 0.4 eV per atom on average, and a compound carries its elements' errors in proportion.", "The states at the Fermi level are averaged over about 0.1 eV.", "A label such as In1 counts that element's sites, in the structure's order.", "Our list of phases has no other structure of this formula, so none was compared."], "structure": {"cell": {"a": 4.644, "c": 7.24}, "sites": [["Sc", "1a", 0, 0, 0], ["Pd", "1b", 0, 0, 0.5], ["In", "1c", 0.5, 0.5, 0], ["In", "4i", 0, 0.5, 0.2898]], "relaxed_in": "r²SCAN", "before_relaxation": {"source": "a calculated one from the Alexandria database", "space_group": "P4/mmm", "cell": {"a": 4.693, "c": 7.287}, "sites": [["Sc", "1a", 0, 0, 0], ["Pd", "1b", 0, 0, 0.5], ["In", "1c", 0.5, 0.5, 0], ["In", "4i", 0, 0.5, 0.289]]}}, "values": {"formation_energy_eV_per_atom": -0.429, "energy_above_hull_meV_per_atom": 14, "cohesive_energy_eV_per_atom": 3.3, "band_gap_eV": 0.0, "states_at_fermi_level_per_eV_per_atom": 0.38, "unenhanced_sommerfeld_coefficient_mJ_per_K2_per_mol_of_atoms": 0.91, "density_g_per_cm3": 7.72, "volume_Å3_per_atom": 22.3, "magnetic_order": "none", "dimensions_of_bonding": 3, "is_polar": false, "nearest_neighbours_Å": {"Pd–In": 2.78, "In–In": 3.04, "Sc–In": 3.13}, "neighbours": {"Sc": "12 In (8 at 3.13 and 4 at 3.28 Å)", "Pd": "8 In at 2.78 Å [cube]", "In1": "8 In at 3.13 Å and 4 Sc at 3.28 Å [cuboctahedron]", "In2": "2 Pd at 2.78 Å, 7 In (1 at 3.04, 2 at 3.13 and 4 at 3.28 Å) and 2 Sc at 3.13 Å"}, "shortest_distances_of_other_pairs_Å": {"Sc–Pd": 3.62}, "lowest_mixture_of_other_formulas": [{"formula": "ScPd2In7", "space_group": "I4/mmm", "share_of_atoms": 0.714, "formation_energy_eV_per_atom": -0.462, "structure_is_by_analogy": true}, {"formula": "ScIn3", "space_group": "Pm-3m", "share_of_atoms": 0.286, "formation_energy_eV_per_atom": -0.396, "structure_is_from": "the Materials Project"}], "energy_above_that_mixture_meV_per_atom": 14}, "notes_on_the_results": {"notes": ["The formation energy is relative to hcp Sc (ferromagnetic in r²SCAN, unlike the real metal; the moments lower it by about 40 meV per atom), fcc Pd (ferromagnetic in r²SCAN, unlike the real metal; the moments lower it by about 10 meV per atom) and tetragonal In.", "The relaxed crystal is itself among the listed phases, one from Alexandria.", "No lower state came from starting with parallel or opposed spins."]}, "run_times": {"relaxation_and_ground_state": ["The learned potential PET-MAD, first guess at the structure, which DFT may not use (7 atoms): 9 s on 4 vCPUs (AMD EPYC).", "r²SCAN single point, 10 runs: from 6 s (7 atoms, 192 k-points, light settings) to 26 s (14 atoms, 96 k-points, spin-polarised, light settings) on 4 vCPUs (AMD EPYC), summing to 2.5 min.", "r²SCAN relaxation (7 atoms, 256 k-points, 5 steps): 16 s on 4 vCPUs (AMD EPYC).", "r²SCAN single point with band energies (7 atoms, 294 k-points, bands at 157 k-points): 14 s on 4 vCPUs (AMD EPYC).", "Together these used 12 vCPU-minutes."]}}